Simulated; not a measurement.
{"formula": "NbFe4Pd", "space_group": "F-43m", "property": "orbital make-up of the electronic states", "method": {"name": "r²SCAN, with Löwdin's projections of the states", "program": "our DFT code", "known_error": "In our tests on 61 crystals, our DFT code and VASP agreed within 0.05 eV on a centre and 1 point on a share nine times in ten, but another choice of orbitals often changes a share by 10 to 60% of itself, and typically moves a centre by 0.1 eV, or by 0.3 for an early metal's d and 0.7 for a metal's p."}, "notes": ["Our DFT code projects the states on free atoms' orbitals, made orthogonal by Löwdin's method, and our own script averages over energy, so counts and shares are approximate.", "A shell's centre is the mean energy of the middle 80% of its filled states, over all its element's atoms, and its marks are the means around their 10% and 90% points. Its count includes its share of the bonds, so a formally empty shell has one too.", "Energies are from the Fermi level, and states are counted down to −12 eV, or −17 for Nb 4d. A shell may have gaps between its marks, so its centre is a mean and needn't be a level. Weight in a distant band can pull a mark far out, and the centre too.", "Densities of states are of both spins, and are converged to about 5%, except beside narrow peaks and in dips. Those at the Fermi level are averaged over about 0.1 eV, so beside a steep edge they take in its tail.", "The rest of the states lies in shells that aren't named, such as most elements' outer s, or in no orbital, as between the atoms. Most metals' empty p shells aren't projected on, so their neighbours' counts and shares take in part of that weight.", "The remaining notes are on the crystal's structure and ground state.", "r²SCAN puts the magnetic metals Cr, Fe and Co too low in energy beside many of their compounds, so one that has been made can seem unstable, most of all where that element is among its competing phases.", "r²SCAN can give a metal moments that are too large, or that the real one lacks, and can choose the wrong order."], "values": {"filled_shells": {"Nb 4d": {"electrons_per_atom": 4.3, "centre_eV": -2.59, "lower_mark_eV": -5.0, "upper_mark_eV": -0.5}, "Fe 3d": {"electrons_per_atom": 6.7, "centre_eV": -2.64, "lower_mark_eV": -4.7, "upper_mark_eV": -0.9}, "Pd 4d": {"electrons_per_atom": 9.2, "centre_eV": -3.46, "lower_mark_eV": -4.9, "upper_mark_eV": -1.5}}, "states_at_the_fermi_level_per_eV_per_atom": 0.41, "mean_states_per_eV_per_atom_in_ranges_from_the_fermi_level": {"−1.5 to 0 eV": 1.0, "−0.3 to 0 eV": 0.43, "0 to 0.3 eV": 0.87, "0 to 1.5 eV": 0.72}, "shares_at_the_fermi_level_percent": {"Fe 3d": 52, "Nb 4d": 28, "Pd 4d": 6, "the rest": 14}, "states_at_the_fermi_level_per_eV_per_atom_of_its_element": {"Nb 4d": 0.7, "Fe 3d": 0.32, "Pd 4d": 0.15}}, "structure": {"cell": {"a": 6.82}, "sites": [["Nb", "4a", 0, 0, 0], ["Fe", "16e", 0.6259, 0.6259, 0.6259], ["Pd", "4c", 0.25, 0.25, 0.25]], "relaxed_in": "r²SCAN", "starting_structure": "a calculated one from the Alexandria database"}, "ground_state": {"method": "r²SCAN", "program": "our DFT code", "energy_above_hull_meV_per_atom": 52, "magnetic_order": "ferrimagnetic"}, "notes_on_the_results": {"notes": ["Within 1.5 eV of the Fermi level the density of states, per eV and atom and averaged over about 0.1 eV, is highest (1.62) at −1.25 eV. It stays above half of that from −2.98 to −0.73 eV, which reaches beyond those 1.5 eV. Within 1.5 eV of the Fermi level it is lowest (0.30) at +0.70 eV."]}, "run_times": {"this_property": ["Our DFT code, r²SCAN single point with density of states (6 atoms, 9×9×9 k-mesh, 17×17×17 k-mesh for the density of states, spin-polarised): 82 s on 4 vCPUs (AMD EPYC)."]}}